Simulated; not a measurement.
{"formula": "Ti2MnPt2CuGa2", "space_group": "P-4m2", "property": "electric field gradients and quadrupole couplings", "method": {"name": "r²SCAN", "program": "dft", "known_error": "These runs use the DFT code's usual PAW data, as the ground state did."}, "notes": ["The gradients are for atoms at rest. Vzz is the tensor's principal value of largest size. A coupling is the size of eQVzz/h, for the isotope's tabulated quadrupole moment Q (Stone, IAEA, INDC(NDS)-0833, 2021). A site's number counts its element's sites in the structure's order.", "Spin–orbit coupling is left out, which can move the gradients at and beside Pt. In our tests it moved some heavy elements' by next to nothing, and Bi's in Bi₂Se₃ by over half.", "The gradients are those of the magnetic state, whose order, uneven filling of the orbitals or slight distortion can give a site a gradient or an asymmetry that the structure's symmetry forbids. Where it makes a site's atoms differ, the largest is given. An NQR line leaves out the hyperfine field of that order, which would split it.", "The remaining notes are on the crystal's structure and ground state.", "r²SCAN can give a metal moments that are too large, or that the real one lacks, and can choose the wrong order."], "caution": "Some of these results are doubtful; see the notes after them.", "structure": {"cell": {"a": 4.321, "c": 6.21}, "sites": [["Ti", "2g", 0, 0.5, 0.2549], ["Mn", "1a", 0, 0, 0], ["Pt", "1b", 0.5, 0.5, 0], ["Pt", "1d", 0, 0, 0.5], ["Cu", "1c", 0.5, 0.5, 0.5], ["Ga", "2g", 0, 0.5, 0.7466]], "relaxed_in": "r²SCAN", "starting_structure": "a calculated one from the Open Quantum Materials Database"}, "values": {"sites": {"Ti": {"Vzz_1e21_V_per_m2": -0.94, "asymmetry": 0.55, "isotope": "49Ti", "quadrupole_coupling_size_MHz": 5.61, "highest_NQR_line_MHz": 1.16}, "Mn": {"Vzz_1e21_V_per_m2": -0.29, "asymmetry": 0.0, "isotope": "55Mn", "quadrupole_coupling_size_MHz": 2.34, "highest_NQR_line_MHz": 0.703}, "Pt1": {"Vzz_1e21_V_per_m2": 2.0, "asymmetry": 0.0, "Vzz_axis": "along c"}, "Pt2": {"Vzz_1e21_V_per_m2": -1.71, "asymmetry": 0.0, "Vzz_axis": "along c"}, "Cu": {"Vzz_1e21_V_per_m2": 0.02}, "Ga": {"Vzz_1e21_V_per_m2": -1.77, "asymmetry": 0.48, "isotope": "69Ga", "quadrupole_coupling_size_MHz": 7.3, "highest_NQR_line_MHz": 3.79}}}, "ground_state": {"method": "r²SCAN", "program": "dft", "energy_above_hull_meV_per_atom": 79, "magnetic_order": "antiferromagnetic"}, "notes_on_the_results": {"notes": ["By Löwdin's projections in the DFT code, Pt1's d orbitals hold 8.92 electrons, and dxy + dx²−y² − (dxz + dyz)/2 − dz² is −0.04, with z along the axis of Vzz; Pt2's d orbitals hold 8.93 electrons, and dxy + dx²−y² − (dxz + dyz)/2 − dz² is +0.04, with z along the axis of Vzz. These counts move charge from anions to cations, so they compare only between sites with like neighbours, and to about 0.03 electron. A positive imbalance makes Vzz more positive, but uneven p orbitals, which aren't counted, often outweigh it.", "The gradient at Pt1 and Pt2 is what is left of large parts that cancel.", "At Ti, Mn, Cu and Ga, a coarser mesh of k-points may change the gradient by up to a quarter, or by 0.04 × 10²¹ V/m² where it is small.", "We haven't compared a gradient at Pt1 and Pt2 with measurement, so the known error doesn't cover it.", "At Cu the asymmetry comes out as 0.00, and 63Cu's coupling and highest NQR line as 0.097 and 0.049 MHz. Only Vzz is given as a value, and it shows only that the gradient is near zero, since in a metal so small a one may be mostly the k-mesh's noise."]}, "run_times": {"this_property": ["r²SCAN single point with electric field gradients (16 atoms, 810 k-points, spin-polarised): 2.6 min on 16 vCPUs (Intel Xeon).", "r²SCAN single point with electric field gradients on a coarser k-mesh as a check (16 atoms, 360 k-points, spin-polarised): 3.0 min on 4 vCPUs (Intel Xeon).", "r²SCAN single point (16 atoms, 360 k-points, spin-polarised): 79 s on 16 vCPUs (AMD EPYC).", "Together these used 76 vCPU-minutes."]}}